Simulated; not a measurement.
{"film": "amorphous SiO₂", "guest": "Ta", "method": "Plane-wave PAW DFT in our DFT code, at Γ, in fixed periodic cells with one added atom of the guest. Many starts were proposed by a learned potential, and r²SCAN found every structure here, with a cutoff of 330 eV, coarse grids and a held total spin. Energies are single points at those structures, with a free spin and the program's search for lower electronic states, in r²SCAN, r²SCAN+rVV10 and PBEsol at 570 eV, and in HSE06 and DD-PBE0 at 510 eV. (The cutoffs are smooth, and the program's warnings quote their upper ends, 10% higher.) Another method may prefer another site, spin or path than r²SCAN's. DD-PBE0 is PBE0 with 1/ε∞ of exact exchange, here 0.47. A full shell with a wide gap was tested for a magnetic state only in r²SCAN. There is no spin–orbit coupling, and no thermal or zero-point term. A cell's highest filled and lowest empty Kohn–Sham levels are given where they lie at the guest, shifted for its images, which can put them outside the gap.", "cells": "The film is modelled by 6 periodic cells, with no surface, which were chosen from 12 for a low energy, a wide gap and few dangling bonds. First the learned potential PET-MAD-S 1.6 quenched them from the melt at a median rate of about 80 K/ps, with springs to keep hot anions from pairing. r²SCAN, in an earlier build of our DFT code, then aged each by keeping whichever of over 100 local disturbances lowered it, and r²SCAN+rVV10 relaxed it to zero stress. This record uses 4 of them.", "check_against_measurements": "We found no measured energy of solution or charge level to check these against. Ten ions' bonds in silica, two silicate glasses and As₂Se₃ were a mean of 3.7% from those in X-ray absorption, and mostly too long, which missed our mark of 3%. The measured ions have compensating charges nearby, which these lack, and six are in a glass of another composition.", "known_errors": "Cells scatter by a median 0.14 eV, and in 10 trials another seed's first search moved the stablest energy by a mean of 0.15 eV (each about 6% of a typical one), and at worst by 0.65 eV. In cells four times as large, 9 energies at charge +1 moved by a mean of 0.02 eV (about 1%), 16 at +2 by 0.10 eV (2%), and 10 at higher charges by 0.25 eV (5%), and at worst by 0.53 eV. About a tenth of charged sites have a potential that is centred away from the guest, and can be further off. VASP's r²SCAN, at the same structures, differed from 21 energies of solution by a mean of 0.04 eV (1.5%). A search twice as hard found a site over 0.1 eV lower for 16 of 81 charges, and ended that much higher for 3. Real films have rarer and deeper sites, and other defects, than a few small cells do, and their density may differ.", "film_alone": {"atoms_in_a_cell": {"O": 72, "Si": 36}, "density_g_per_cm3": 2.24, "r²SCAN_permittivity_at_Γ_as_a_median_of_three_cells": {"static": 3.82, "optical": 2.14}, "gap_at_Γ_eV": {"r²SCAN": 6.39, "r²SCAN+rVV10": 6.27, "PBEsol": 5.66, "HSE06": 7.5, "DD-PBE0": 10.58}}, "definitions": "An energy of solution is that of moving one atom from its own crystal (bcc Ta, relaxed in each semilocal method on a dense mesh), or from the vacuum, to the lowest site found in a cell. Any electrons go to or from the middle of that method's gap. A real contact sets another Fermi level, and each eV higher adds the charge × 1 eV, so a negative energy needn't mean that the metal dissolves. A charge is the whole cell's, and needn't be the guest's oxidation state. Its images are corrected by Kumagai and Oba's scheme. Charges from 0 to +3 were tried. A learned potential relaxed over 100 starts in a cell, in its voids and its bonds, and at each charge r²SCAN relaxed the lowest few and some others. The guest replaces no atom, so a slow reaction with the film could end lower. A charge has values only if r²SCAN leaves no loose electron, hole or spin in the film in at least half of the cells, though the film's own bonds may take up or give a pair of electrons. A level under 0 or over the gap lies in a band. Two of the film's atoms count as bonded up to 0.33 Å over their covalent radii's sum, unless both are Si, Ge, B or P and they share two or more N, O or C neighbours. A bond is listed as broken or made only if their distance also changes by over 0.5 Å, and a metal's contacts with metals, Si or Ge aren't listed.", "stablest_charge_at_mid-gap": {"r²SCAN": "+1", "r²SCAN+rVV10": "+1", "PBEsol": "+1", "HSE06": "+1", "DD-PBE0": "+1"}, "its_mean_energy_of_solution_eV": {"from_its_crystal": {"r²SCAN": 3.4, "r²SCAN+rVV10": 3.35, "PBEsol": 3.49}, "from_the_free_atom": {"r²SCAN": -4.51, "r²SCAN+rVV10": -4.96, "PBEsol": -5.44, "HSE06": -4.38, "DD-PBE0": -4.23}}, "references'_moments_μB": {"the_free_atom": 3.0}, "mean_charge_levels_over_the_valence_edge_eV": {"r²SCAN": {"+3/+2": 1.18, "+2/+1": 2.1, "+1/0": 3.32}, "r²SCAN+rVV10": {"+3/+2": 1.19, "+2/+1": 2.1, "+1/0": 3.3}, "PBEsol": {"+3/+2": 1.13, "+2/+1": 1.74, "+1/0": 3.01}, "HSE06": {"+3/+2": 1.99, "+2/+1": 3.0, "+1/0": 4.21}, "DD-PBE0": {"+3/+2": 3.65, "+2/+1": 4.9, "+1/0": 6.1}}, "methods_agree_on": {"the_stablest_charge": true, "the_sign_from_its_crystal": true, "the_sign_from_the_free_atom": true}, "by_charge": {"0": {"mean_from_its_crystal_eV": {"r²SCAN": 3.53, "r²SCAN+rVV10": 3.52, "PBEsol": 3.67}, "mean_from_the_free_atom_eV": {"r²SCAN": -4.39, "r²SCAN+rVV10": -4.79, "PBEsol": -5.26, "HSE06": -3.91, "DD-PBE0": -3.42}, "r²SCAN_lowest_sites": {"cell 1": {"from_its_crystal_eV": 3.64, "film's_bonds_changed": {"broken": {"Si–O": 5}, "made": {"Si–O": 1, "Si–Si": 1}}, "neighbours_Å": "O 1.88, O 1.90, O 1.93, O 1.94, Si 2.51", "cell's_moment_μB": 1.0, "guest's_Hirshfeld_moment_μB": 0.15, "highest_filled_level": {"over_the_film's_valence_edge_eV": 3.48, "share_on_the_guest": 0.12}, "lowest_empty_level": {"over_the_film's_valence_edge_eV": 4.88, "share_on_the_guest": 0.24}, "atoms_within_3.6_Å_of_the_guest_xyz": "O 0.87 0.58 -1.57; O 0.78 -1.63 0.57; O -1.71 -0.88 0.01; O 1.37 0.69 1.18; Si -0.71 2.14 1.11; Si 2.50 0.78 -1.66; Si -2.31 -1.90 1.13; Si 0.47 -2.80 1.62; Si 2.71 1.59 1.14; O -1.14 -2.86 1.74; O -1.66 2.06 -2.37; O 3.13 1.65 -0.44; O 3.13 -0.69 -1.60"}, "cell 2": {"from_its_crystal_eV": 3.9, "film's_bonds_changed": {"broken": {"Si–O": 3}}, "neighbours_Å": "O 1.86, O 1.86, O 1.91, Si 2.53", "guest's_Bader_charge_e": 1.97, "cell's_moment_μB": 1.0, "guest's_Hirshfeld_moment_μB": 0.41, "highest_filled_level": {"over_the_film's_valence_edge_eV": 3.73, "share_on_the_guest": 0.34}, "lowest_empty_level": {"over_the_film's_valence_edge_eV": 5.04, "share_on_the_guest": 0.35}, "atoms_within_3.6_Å_of_the_guest_xyz": "O 0.01 0.35 1.83; O -1.48 -0.99 -0.55; O 0.75 1.00 -1.44; Si 1.51 -2.01 0.28; O 1.02 -2.64 -1.22; Si -0.40 -0.39 3.22; Si -2.31 -1.66 -1.74; Si 1.90 1.21 -2.54"}, "cell 3": {"from_its_crystal_eV": 3.24, "film's_bonds_changed": {"broken": {"Si–O": 2}}, "neighbours_Å": "O 1.91, O 1.94, O 2.54, Si 2.55, Si 2.56, O 2.96", "guest's_Bader_charge_e": 1.73, "cell's_moment_μB": 1.0, "guest's_Hirshfeld_moment_μB": 0.81, "highest_filled_level": {"over_the_film's_valence_edge_eV": 2.94, "share_on_the_guest": 0.72}, "lowest_empty_level": {"over_the_film's_valence_edge_eV": 4.95, "share_on_the_guest": 0.64}, "atoms_within_3.6_Å_of_the_guest_xyz": "O 1.26 0.08 -1.43; O -1.17 -0.24 1.52; O -1.41 2.09 0.29; Si 1.54 1.32 1.54; Si 0.74 -2.16 1.16; O -2.82 0.21 -0.85; O 0.40 2.30 2.26; Si -2.55 1.83 -0.84; Si -1.14 2.60 1.85; Si 2.70 -0.45 -2.01; O 0.25 -3.45 0.27; Si -2.05 0.13 2.80; O 2.21 0.35 2.68; O 2.35 -2.13 1.59"}, "cell 4": {"from_its_crystal_eV": 3.33, "film's_bonds_changed": {"broken": {"Si–O": 3}, "made": {"Si–Si": 1}}, "neighbours_Å": "O 1.91, O 1.93, O 1.94, Si 2.49, Si 2.64", "guest's_Bader_charge_e": 2.22, "cell's_moment_μB": 1.0, "guest's_Hirshfeld_moment_μB": 0.41, "highest_filled_level": {"over_the_film's_valence_edge_eV": 3.68, "share_on_the_guest": 0.34}, "lowest_empty_level": {"over_the_film's_valence_edge_eV": 4.93, "share_on_the_guest": 0.34}, "atoms_within_3.6_Å_of_the_guest_xyz": "O -1.37 -1.01 0.86; O -0.42 1.85 -0.36; O 0.35 -0.73 -1.76; Si 1.20 0.42 2.14; Si 2.44 -0.89 0.47; Si 0.63 3.05 -0.66; O 2.10 2.39 -0.49; Si 1.00 -2.02 -2.46; O 2.68 -0.31 2.04; Si -2.44 -2.22 0.86; O 2.50 -2.53 0.51"}}}, "+1": {"mean_from_its_crystal_eV": {"r²SCAN": 3.4, "r²SCAN+rVV10": 3.35, "PBEsol": 3.49}, "mean_from_the_free_atom_eV": {"r²SCAN": -4.51, "r²SCAN+rVV10": -4.96, "PBEsol": -5.44, "HSE06": -4.38, "DD-PBE0": -4.23}, "r²SCAN_lowest_sites": {"cell 1": {"from_its_crystal_eV": 3.62, "charge_correction_in_that_eV": 0.43, "film's_bonds_changed": {"broken": {"Si–O": 2}}, "neighbours_Å": "O 1.88, O 1.88, O 2.12, Si 2.60, Si 2.61", "guest's_Bader_charge_e": 1.91, "cell's_moment_μB": 0, "highest_filled_level": {"over_the_film's_valence_edge_eV": 0.9, "share_on_the_guest": 0.37}, "lowest_empty_level": {"over_the_film's_valence_edge_eV": 3.47, "share_on_the_guest": 0.54}, "atoms_within_3.6_Å_of_the_guest_xyz": "O -1.29 0.95 -0.98; O 1.77 -0.60 0.24; O -1.29 -0.50 1.61; Si 0.39 -1.88 -1.76; Si 1.47 2.15 -0.19; Si -2.73 -1.25 1.02; Si 3.20 0.02 -0.32; O -0.35 1.51 2.83; Si -2.92 0.86 -1.14; Si -0.76 0.01 3.19; O 0.98 3.02 1.07; O -3.39 -0.25 -0.05; O 3.03 1.61 -0.03; O 1.43 -2.98 -1.10; O -2.26 -2.63 0.36; O -1.01 -2.69 -1.98; O 1.17 -1.29 -3.06; O 0.50 -0.92 3.39"}, "cell 2": {"from_its_crystal_eV": 3.28, "charge_correction_in_that_eV": 0.44, "film's_bonds_changed": {"broken": {"Si–O": 2}}, "neighbours_Å": "O 1.87, O 1.90, O 2.10, Si 2.43", "guest's_Bader_charge_e": 2.04, "cell's_moment_μB": 2.0, "guest's_Hirshfeld_moment_μB": 1.12, "highest_filled_level": {"over_the_film's_valence_edge_eV": 2.29, "share_on_the_guest": 0.34}, "lowest_empty_level": {"over_the_film's_valence_edge_eV": 3.62, "share_on_the_guest": 0.5}, "atoms_within_3.6_Å_of_the_guest_xyz": "O 1.04 -1.28 0.90; O -0.50 1.63 0.84; O -1.85 -0.70 -0.70; Si 1.13 0.43 -2.11; Si -1.85 2.47 0.46; O -2.31 1.89 -1.01; Si -2.64 0.48 -1.70; Si 2.14 -1.33 2.09; Si -2.64 -2.06 -0.03; O -1.66 -2.79 1.02; O 2.78 0.17 2.16"}, "cell 3": {"charge_correction_in_that_eV": 0.43, "film's_bonds_changed": {"broken": {"Si–O": 3}}, "neighbours_Å": "O 1.87, O 1.88, O 1.90, O 2.13, O 2.83", "guest's_Bader_charge_e": 2.44, "cell's_moment_μB": 0, "highest_filled_level": {"over_the_film's_valence_edge_eV": 1.96, "share_on_the_guest": 0.3}, "lowest_empty_level": {"over_the_film's_valence_edge_eV": 3.92, "share_on_the_guest": 0.32}, "atoms_within_3.6_Å_of_the_guest_xyz": "O 0.48 1.79 0.18; O 0.14 -0.22 1.86; O 1.06 -0.67 -1.43; O -1.80 -1.09 0.28; Si -2.57 0.41 -0.38; O 1.56 -2.34 0.34; Si 2.00 -2.00 -1.20; Si 0.73 2.86 -1.02; Si -0.70 -0.25 3.25; O -0.62 2.84 -1.88; Si -2.40 -1.97 1.58; O 2.00 2.29 -1.83; O -1.26 0.67 -3.29"}, "cell 4": {"from_its_crystal_eV": 3.15, "charge_correction_in_that_eV": 0.46, "film's_bonds_changed": {"broken": {"Si–O": 3}}, "neighbours_Å": "O 1.86, O 1.88, O 1.89, Si 2.65, Si 2.67", "guest's_Bader_charge_e": 2.41, "cell's_moment_μB": 0, "highest_filled_level": {"over_the_film's_valence_edge_eV": 0.55, "share_on_the_guest": 0.25}, "lowest_empty_level": {"over_the_film's_valence_edge_eV": 3.09, "share_on_the_guest": 0.38}, "atoms_within_3.6_Å_of_the_guest_xyz": "O -1.19 -1.10 0.91; O -0.34 1.83 -0.24; O 0.32 -0.73 -1.72; Si 1.19 0.46 2.32; Si 2.47 -0.89 0.52; Si 0.68 3.08 -0.57; O 2.13 2.38 -0.33; Si 1.01 -2.02 -2.43; O 2.59 -0.32 2.11; Si -2.41 -2.23 0.95; O 2.40 -2.50 0.58"}}}, "+2": {"mean_from_its_crystal_eV": {"r²SCAN": 4.5, "r²SCAN+rVV10": 4.38, "PBEsol": 4.58}, "mean_from_the_free_atom_eV": {"r²SCAN": -3.42, "r²SCAN+rVV10": -3.93, "PBEsol": -4.35, "HSE06": -3.62, "DD-PBE0": -3.85}, "r²SCAN_lowest_sites": {"cell 1": {"from_its_crystal_eV": 4.67, "charge_correction_in_that_eV": 1.67, "film's_bonds_changed": {"broken": {"Si–O": 2}, "made": {"Si–O": 1}}, "neighbours_Å": "O 1.82, O 1.87, O 2.09, O 2.12, O 2.52", "guest's_Bader_charge_e": 2.54, "cell's_moment_μB": 1.0, "guest's_Hirshfeld_moment_μB": 0.82, "highest_filled_level": {"over_the_film's_valence_edge_eV": 0.64, "share_on_the_guest": 0.64}, "lowest_empty_level": {"over_the_film's_valence_edge_eV": 2.62, "share_on_the_guest": 0.64}, "atoms_within_3.6_Å_of_the_guest_xyz": "O -1.04 -1.15 -0.96; O 1.81 -0.32 -0.34; O -0.80 1.93 -0.08; O -1.33 0.33 1.62; O 1.55 1.37 1.44; Si 2.77 0.78 0.40; Si -1.91 1.97 1.35; O -0.22 -1.68 2.65; Si -1.68 -0.98 2.64; O 1.01 -3.08 0.84; O -0.01 2.19 -2.54; Si -0.70 3.05 -1.39; Si -2.08 -1.80 -2.09"}, "cell 2": {"from_its_crystal_eV": 4.01, "charge_correction_in_that_eV": 1.64, "film's_bonds_changed": {"broken": {"Si–O": 2}, "made": {"Si–O": 1}}, "neighbours_Å": "O 1.82, O 1.85, O 2.17, O 2.45, Si 2.79", "guest's_Bader_charge_e": 2.32, "cell's_moment_μB": 1.0, "guest's_Hirshfeld_moment_μB": 0.81, "highest_filled_level": {"over_the_film's_valence_edge_eV": 0.84, "share_on_the_guest": 0.69}, "lowest_empty_level": {"over_the_film's_valence_edge_eV": 2.62, "share_on_the_guest": 0.58}, "atoms_within_3.6_Å_of_the_guest_xyz": "O 1.60 -0.49 0.71; O -0.95 -1.14 -1.11; O 0.40 2.12 -0.18; O 0.71 0.82 -2.20; Si -1.18 -0.96 2.34; Si 0.67 2.41 -1.83; Si 3.10 0.02 1.18; Si -2.43 -1.65 -1.59; Si 0.40 3.35 1.02; O -0.96 2.98 1.73; O -3.43 -0.96 -0.53"}, "cell 3": {"from_its_crystal_eV": 4.73, "charge_correction_in_that_eV": 1.71, "film's_bonds_changed": {"broken": {"Si–O": 2}}, "neighbours_Å": "O 1.81, O 1.82, O 2.13, O 2.15", "guest's_Bader_charge_e": 2.53, "cell's_moment_μB": 1.0, "guest's_Hirshfeld_moment_μB": 0.84, "lowest_empty_level": {"over_the_film's_valence_edge_eV": 2.18, "share_on_the_guest": 0.67}, "atoms_within_3.6_Å_of_the_guest_xyz": "O 1.71 -0.58 -0.19; O -0.96 -1.02 1.17; O -0.75 0.60 -1.90; O -0.05 2.13 -0.26; Si -0.60 2.31 -1.85; O -2.91 -0.65 -1.19; Si 1.37 2.96 0.28; Si -2.11 -0.25 -2.54; Si 2.67 -1.96 -0.06; O 0.77 0.80 3.15; O 2.48 2.18 -0.55; Si -1.68 -1.75 2.50; O 2.11 -2.61 1.30"}, "cell 4": {"from_its_crystal_eV": 4.59, "charge_correction_in_that_eV": 1.6, "film's_bonds_changed": {"broken": {"Si–O": 3}, "made": {"Si–O": 1}}, "neighbours_Å": "O 1.85, O 1.85, O 1.86, O 2.38, Si 2.74", "guest's_Bader_charge_e": 2.62, "cell's_moment_μB": 1.0, "guest's_Hirshfeld_moment_μB": 0.29, "highest_filled_level": {"over_the_film's_valence_edge_eV": 0.32, "share_on_the_guest": 0.26}, "lowest_empty_level": {"over_the_film's_valence_edge_eV": 2.07, "share_on_the_guest": 0.33}, "atoms_within_3.6_Å_of_the_guest_xyz": "O 1.00 1.52 0.35; O 1.29 -1.33 -0.08; O -1.01 -0.25 -1.54; O -1.70 1.29 1.06; Si -1.09 -1.76 1.80; Si 1.95 -2.70 0.59; Si -3.11 0.34 1.31; O -2.53 -1.02 2.02; Si 2.26 2.59 0.21; O 1.57 0.16 3.06; Si -1.87 -0.85 -2.85"}}}, "+3": {"mean_from_its_crystal_eV": {"r²SCAN": 6.52, "r²SCAN+rVV10": 6.32, "PBEsol": 6.28}, "mean_from_the_free_atom_eV": {"r²SCAN": -1.4, "r²SCAN+rVV10": -1.99, "PBEsol": -2.66, "HSE06": -1.86, "DD-PBE0": -2.21}, "r²SCAN_lowest_sites": {"cell 1": {"from_its_crystal_eV": 6.48, "charge_correction_in_that_eV": 3.49, "film's_bonds_changed": {"broken": {"Si–O": 3}, "made": {"Si–O": 1}}, "neighbours_Å": "O 1.80, O 1.82, O 1.82, O 2.03, O 2.57", "guest's_Bader_charge_e": 2.99, "cell's_moment_μB": 0, "highest_filled_level": {"over_the_film's_valence_edge_eV": -1.72, "share_on_the_guest": 0.0}, "lowest_empty_level": {"over_the_film's_valence_edge_eV": 1.82, "share_on_the_guest": 0.59}, "atoms_within_3.6_Å_of_the_guest_xyz": "O -0.12 0.78 1.62; O 0.72 1.19 -1.16; O -1.72 -0.30 -0.51; O 0.82 -1.85 -0.12; O 2.50 -0.07 0.61; Si 2.59 -1.56 -0.08; Si 1.28 1.64 -2.68; Si -0.23 1.16 3.24; Si 0.25 -3.27 -1.12; Si -3.38 -0.54 -0.60"}, "cell 2": {"from_its_crystal_eV": 6.59, "charge_correction_in_that_eV": 3.71, "film's_bonds_changed": {"broken": {"Si–O": 2}, "made": {"Si–O": 1}}, "neighbours_Å": "O 1.80, O 1.81, O 2.20, O 2.21, Si 2.76", "guest's_Bader_charge_e": 2.53, "cell's_moment_μB": 0, "lowest_empty_level": {"over_the_film's_valence_edge_eV": 0.38, "share_on_the_guest": 0.63}, "atoms_within_3.6_Å_of_the_guest_xyz": "O 1.17 1.33 0.33; O -1.19 0.79 -1.11; O -0.60 -1.84 -1.05; O 1.39 -1.68 0.33; Si -1.55 0.62 2.20; Si 0.63 -2.88 -0.64; Si -2.72 0.49 -1.78; O -0.82 -0.33 3.26; Si 2.51 2.17 0.96; O -2.92 -1.09 -1.77"}, "cell 3": {"from_its_crystal_eV": 6.46, "charge_correction_in_that_eV": 3.61, "film's_bonds_changed": {"broken": {"Si–O": 3}, "made": {"Si–O": 1}}, "neighbours_Å": "O 1.81, O 1.84, O 1.85, O 2.15, O 2.27", "guest's_Bader_charge_e": 2.99, "cell's_moment_μB": 0, "lowest_empty_level": {"over_the_film's_valence_edge_eV": 1.36, "share_on_the_guest": 0.61}, "atoms_within_3.6_Å_of_the_guest_xyz": "O 1.59 -0.67 -0.55; O -1.15 -1.36 0.47; O 0.34 0.44 1.77; O -0.05 2.06 -0.59; O -0.79 0.39 -2.09; Si -0.55 2.08 -2.23; Si -1.89 -1.95 1.88; Si 1.24 3.07 -0.08; Si -0.15 0.00 3.34; Si 2.61 -2.02 -0.65; O 2.45 2.29 -0.73; O -1.42 -0.93 3.04"}, "cell 4": {"from_its_crystal_eV": 6.55, "charge_correction_in_that_eV": 3.23, "film's_bonds_changed": {"broken": {"Si–O": 3}, "made": {"Si–O": 1}}, "neighbours_Å": "O 1.83, O 1.83, O 1.84, O 2.05, O 2.71", "guest's_Bader_charge_e": 3.0, "cell's_moment_μB": 0, "lowest_empty_level": {"over_the_film's_valence_edge_eV": 1.18, "share_on_the_guest": 0.6}, "atoms_within_3.6_Å_of_the_guest_xyz": "O 1.51 -0.24 -1.01; O 0.17 1.74 0.56; O -1.37 -0.48 -1.12; O -0.26 -1.16 1.67; O -2.15 0.39 1.61; Si -1.28 -0.25 2.82; Si -2.33 -1.85 -1.49; Si 2.30 -0.85 -2.38; O -0.24 0.80 3.39; Si -0.22 -2.87 2.00; Si 0.64 3.20 1.28; O -0.45 2.15 -2.75; O -1.27 -3.04 -1.32"}}}}, "run_times": ["the guest's starting places, by geometry alone, 4 runs: 7 to 9 s each on 4 vCPUs (AMD EPYC 9755).", "relaxations with a learned potential, and not DFT, 32 runs (109 atoms): 3 to 27 s each on one shared H100.", "relaxations at each charge, in r²SCAN at the searches' cutoff, in our DFT code, 4 runs (109 atoms): 151 to 236 s each on one H100.", "single points in r²SCAN, then r²SCAN+rVV10, then PBEsol, with the search for lower states, in our DFT code, 20 runs (108 to 109 atoms): 39 to 538 s each on 8 vCPUs (AMD EPYC, AMD EPYC 9755).", "single points in HSE06, then DD-PBE0, with the search for lower states, in our DFT code, 4 runs (108 atoms): 13 to 14 s each on one H200.", "relaxations at each charge, in r²SCAN at the searches' cutoff, in our DFT code, 4 runs (109 atoms): 557 to 2,317 s each on 4 vCPUs (AMD EPYC 9755).", "single points in HSE06, then DD-PBE0, with the search for lower states, in our DFT code, 16 runs (109 atoms): 25 to 57 s each on one H100.", "relaxations of the film with the guest taken out, in r²SCAN at the searches' cutoff, in our DFT code, 4 runs (108 atoms): 418 to 590 s each on 4 vCPUs (AMD EPYC 9755).", "single points in r²SCAN, with the search for lower states, in our DFT code, 2 runs (108 atoms): 48 to 187 s each on 8 vCPUs (AMD EPYC 9755).", "the free atom in r²SCAN, in our DFT code (1 atoms): 185 s on 8 vCPUs (Intel Xeon).", "the free atom in r²SCAN+rVV10, in our DFT code (1 atoms): 312 s on 8 vCPUs (Intel Xeon).", "the free atom in PBEsol, in our DFT code (1 atoms): 91 s on 8 vCPUs (AMD EPYC).", "the free atom in HSE06, in our DFT code (1 atoms): 146 s on 8 vCPUs (AMD EPYC).", "the free atom in DD-PBE0, in our DFT code (1 atoms): 393 s on 8 vCPUs (AMD EPYC 9755).", "the guest's own crystal, relaxed in r²SCAN, in our DFT code (1 atoms): 25 s on 8 vCPUs (Intel Xeon).", "the guest's own crystal, relaxed in r²SCAN+rVV10, in our DFT code (1 atoms): 25 s on 8 vCPUs (Intel Xeon).", "the guest's own crystal, relaxed in PBEsol, in our DFT code (1 atoms): 19 s on 8 vCPUs (AMD EPYC)."]}